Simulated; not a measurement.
{"formula": "CaCN2", "space_group": "R-3m", "property": "surface energy and band edges", "of": {"face": "(1 1 -2 0)", "termination": "CaCN2, with CaCN2 at 1.84 Å beneath it as cut"}, "method": {"name": "r²SCAN on a slab, with HSE06 for the band edges that are marked so", "program": "dft", "known_error": "In our tests on ten faces, ionisation energies were on average 0.4 eV off in HSE06 and 0.8 in r²SCAN, and up to 1.1 and 1.7 too low (MgO), and seven faces' affinities 0.3 and 0.4 eV off on average, and up to 0.9 and 1.2; the surface energy is untested."}, "notes": ["The band edges are the crystal's own, and leave out the face's states in the gap.", "The cut breaks 12.7 Ca–N (2.46 Å) bonds per nm², for the two new faces together.", "The slab is bare and stoichiometric. A learned potential (PET-OMat) chose its cut and starting positions, from which r²SCAN relaxed it, with its middle held. A reconstruction may have been missed.", "The remaining notes are on the crystal's structure and ground state.", "The gap in r²SCAN is typically 20 to 30% too narrow, by our tests."], "caution": "Some of these results are doubtful; see the notes after them.", "structure": {"cell": {"a": 3.683, "c": 14.795}, "sites": [["Ca", "3a", 0, 0, 0], ["C", "3b", 0, 0, 0.5], ["N", "6c", 0, 0, 0.417]], "relaxed_in": "r²SCAN", "starting_structure": "a measured one from the Crystallography Open Database", "slab": {"atoms": 40, "thickness_A": 18.4, "surface_cell": {"a": 5.37, "b": 6.38, "gamma": 113.3}}}, "values": {"surface_energy_J_per_m2": 0.74, "ionisation_energy_eV": 4.74, "electron_affinity_eV": 0.75, "ionisation_energy_hse06_eV": 5.25, "electron_affinity_hse06_eV": 0.44, "gap_at_face_eV": 3.41, "filled_surface_states_above_valence_top_eV": 0.21, "empty_surface_states_below_conduction_bottom_eV": 0.36, "tensile_surface_stress_averaged_over_directions_N_per_m": -0.3, "outer_atoms_move_out_from_slab_middle_A": {"Ca": -0.18, "N": -0.08, "C": -0.08}}, "ground_state": {"method": "r²SCAN", "program": "dft", "energy_above_hull_meV_per_atom": 0, "magnetic_order": "none"}, "notes_on_the_results": {"notes": ["The lowest of the face's empty states lies only 1.11 eV under the vacuum level, and so may reach well outside the face."]}, "run_times": {"this_property": ["The learned potential PET-OMat, first guess at the structure, which DFT may not use (4 atoms): 12 s on 4 vCPUs (AMD EPYC).", "The learned potential PET-OMat, screening and relaxations of candidate slabs, 3 runs (at most 128 atoms): from 57 s (1 face) to 4.2 min (14 faces) on 16 vCPUs (AMD EPYC), summing to 6.2 min.", "r²SCAN relaxation in a fixed cell, 6 runs (cell with vacuum): from 8 s (20 atoms, 15 k-points, 4 steps) to 15 s (36 atoms, 15 k-points, 6 steps) on 16 vCPUs (AMD EPYC), summing to 59 s.", "r²SCAN single point, 10 runs: from 7 s (4 atoms, 216 k-points) to 28 s (28 atoms, 24 k-points, cell with vacuum) on 4 vCPUs (AMD EPYC), summing to 2.7 min.", "r²SCAN single point, 2 runs (cell with vacuum): 13 s (40 atoms, 16 k-points) and 17 s (36 atoms, 24 k-points) on 16 vCPUs (AMD EPYC).", "r²SCAN single point with band energies, 3 runs (cell with vacuum): from 16 s (28 atoms, 24 k-points, bands at 33 k-points) to 27 s (40 atoms, 16 k-points, bands at 29 k-points) on 16 vCPUs (AMD EPYC), summing to 66 s.", "r²SCAN single point with band energies, 2 runs (4 atoms, bands at 1 k-point): 4 s (108 k-points) and 5 s (196 k-points) on 4 vCPUs (AMD EPYC).", "HSE06 single point with band energies (4 atoms, 108 k-points, bands at 3 k-points): 8 s on 16 vCPUs (AMD EPYC).", "HSE06 single point, 3 runs (cell with vacuum): from 63 s (20 atoms, 12 k-points) to 2.6 min (24 atoms, 8 k-points) on 16 vCPUs (AMD EPYC), summing to 5.2 min.", "Together these used 4.0 vCPU-hours.", "These runs were for 3 cuts of its faces together."]}}